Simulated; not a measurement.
{"formula": "MnSeO3", "space_group": "Pnma", "property": "magnetocrystalline anisotropy and orbital moments", "method": {"name": "r²SCAN with spin–orbit coupling, in the projected form, by second variation, without the spins' canting", "program": "dft", "known_error": "On insulators with first-row d³ or high-spin d⁵ ions in our tests, it missed the measured anisotropy by up to 0.35 meV per magnetic atom. On eight of those in the DFT code, second variation missed by up to 0.13 meV, which was half of that crystal's measured value, and gave the wrong sign for one with a tiny anisotropy. r²SCAN has no unique form for spins that can tilt. On 60 random magnets with small cells, in the DFT code but with older PAW data and coarser k-meshes, the spin–orbit part in its multicollinear form, which we trust less, differed from the projected form's by a median of 21%, and had the other sign for 6."}, "notes": ["Spin–orbit coupling is added to the collinear state by second variation. In r²SCAN the spin moments within atomic spheres are Mn ±4.23 μB. This calculation leaves out the U, so its moments and gap differ from the ground state's. Without spin–orbit coupling, and on a rough k-mesh, the gap is about 3.2 eV.", "The anisotropy is for 0 K, and includes the dipolar energy.", "The remaining notes are on the crystal's structure and ground state.", "A real form can lie above another if it is made at high pressure or temperature. DFT can also misrank two forms, as r²SCAN puts rutile above anatase, and hcp Co above bcc.", "In our tests on oxides of divalent Mn or Ni, the gap in r²SCAN with a U was mostly too narrow, by up to 1.8 eV.", "r²SCAN+U can choose the wrong magnetic order, or give one to a crystal that really has none."], "caution": "Some of these results are doubtful; see the notes after them.", "structure": {"cell": {"a": 6.115, "b": 7.88, "c": 5.153}, "sites": [["Mn", "4a", 0, 0, 0], ["Se", "4c", 0.0258, 0.25, 0.4823], ["O", "4c", 0.077, 0.25, 0.8097], ["O", "8d", 0.1804, 0.0828, 0.3673]], "relaxed_in": "r²SCAN+U (U = 1.7 eV on Mn)", "starting_structure": "a calculated one from the Materials Project"}, "values": {"anisotropy_constant_MJ_per_m3": 0.087, "anisotropy_energy_meV_per_magnetic_atom": 0.034, "easy_axis": "c", "hard_axis": "a", "direction_is_clear_of_the_known_error": false}, "ground_state": {"method": "r²SCAN+U", "program": "dft", "energy_above_hull_meV_per_atom": 10, "magnetic_order": "antiferromagnetic"}, "notes_on_the_results": {"notes": ["In the calculated order, spins are opposed in all of the Mn–Mn pairs at 3.94 Å and in all at 4.00 Å. The real crystal's pattern can be another.", "The easiest direction comes out as c. Spins along b cost 0.0336 meV per magnetic atom more, and along a, the hardest, 0.0384. The barrier between the first two is K = 0.087 MJ/m³. K is less than semilocal functionals usually miss by in an insulator, so which direction is easier isn't settled.", "In meV per magnetic atom, the energy along b less that along c is made of +0.0196 from spin–orbit coupling in second variation and +0.0140 from the dipolar fields between the atoms (without a sample's shape). Half the change in each element's spin–orbit energy is Mn +0.0086, Se +0.0102, O +0.0009. That splits what two elements cause together equally between them, and would add up to the first part if second order were exact.", "Orbital moments projected on orthogonalised (Löwdin) atomic orbitals are all under 0.002 μB.", "The dipolar part is summed over the spin density of the run without spin–orbit coupling. It leaves out each atom's field on itself, taking an atom to be all the points that lie nearest to it. With touching spheres as the atoms, it would be +0.0141 meV per magnetic atom, in place of +0.0140.", "In its projected form, r²SCAN sees the spin density only along the direction that is being tested, so a tilt of the spins away from that direction has no exchange field. Symmetry lets the spins cant when they lie along some of these directions. The projected form leaves out the energy of that canting, which can exceed the whole anisotropy, and reverse its sign. Second variation in the multicollinear form, which includes canting but can also give an ion a false anisotropy, above all one of spin ½, would make the whole energy along b less that along c +0.0334 meV per magnetic atom, in place of +0.0336.", "The finest k-mesh has 432 points, with a smearing of 0.05 eV. The directions are compared by their free energies at that smearing. The PAW data and the cutoff, of 594 eV, are the defaults of the DFT code.", "The remaining notes are on the crystal's structure and ground state.", "The crystal lies 10 meV per atom above another structure of this formula, a measured one (COD 7008301) in space group P2_1/c."]}, "run_times": {"this_property": ["r²SCAN single point (20 atoms, 54 k-points, spin-polarised): 21 s on 4 vCPUs (Intel Xeon).", "NumPy and SciPy, dipolar sum over the spin density: 12 s on 4 vCPUs (Intel Xeon).", "r²SCAN single point with force-theorem magnetic anisotropy, continued from the converged state, 2 runs (20 atoms, 54 k-points, 432-point k-mesh for the non-self-consistent bands, spin-polarised): 4.2 to 7.2 min each on 4 vCPUs (Intel Xeon).", "Together these used 48 vCPU-minutes."]}}